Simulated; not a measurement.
{"formula": "PbHoCuSe3", "space_group": "Pnma", "property": "Bader charges", "method": {"name": "r²SCAN, with Bader's analysis of the density", "program": "our DFT code", "known_error": "In our tests on ten compounds of lanthanides with 4f in the core, our DFT code's charge on the lanthanide was 0.03 to 0.08 e higher than VASP's, and no other element's differed by more."}, "notes": ["A Bader charge is not an oxidation state: in a salt it's usually smaller, and in an alloy it also counts how the atoms share the space.", "Our own script averages the atoms' charges, and gives any maximum of the density on a bond between two like atoms of a non-metal or metalloid to those atoms.", "The values leave out spin–orbit coupling.", "The remaining notes are on the crystal's structure and ground state.", "Ho is calculated as trivalent, with its 4f electrons held in the core, so their moment and levels are left out. Its PAW file is pslibrary's, regenerated with an added f projector that was set by agreement with VASP.", "r²SCAN puts Cu's and Ag's filled d levels too high, so such a compound's gap is typically 0.6 to 1.1 eV too narrow, and can close.", "With spin–orbit coupling a gap in r²SCAN is usually too narrow, so it needn't be nearer the real one than the gap without.", "The ground state's values with spin–orbit coupling are our DFT code's without it, plus the changes that VASP finds in r²SCAN, since our DFT code can't add it with our PAW files that hold 4f electrons in the core."], "caution": "The crystal's structure or ground state is in some doubt; see the notes after the results.", "structure": {"cell": {"a": 10.564, "b": 4.041, "c": 13.549}, "sites": [["Pb", "4c", 0.2231, 0.25, 0.0042], ["Ho", "4c", 0.4799, 0.25, 0.2432], ["Cu", "4c", 0.2638, 0.25, 0.7212], ["Se", "4c", 0.0873, 0.25, 0.6073], ["Se", "4c", 0.2336, 0.25, 0.329], ["Se", "4c", 0.4534, 0.25, 0.6158]], "relaxed_in": "r²SCAN", "starting_structure": "a calculated one from the Materials Project"}, "values": {"mean_charges_e": {"Pb": 1.07, "Ho": 1.86, "Cu": 0.3, "Se": -1.08}, "mean_basin_volumes_Å3": {"Pb": 24.8, "Ho": 15.7, "Cu": 14.1, "Se": 30.0}}, "ground_state": {"method": "r²SCAN", "program": "our DFT code", "energy_above_hull_meV_per_atom": 0, "magnetic_order_without_4f_moments": "none"}, "notes_on_the_results": {"notes": ["The remaining notes are on the crystal's structure and ground state.", "The ground state's band edges weren't searched for again with spin–orbit coupling, so its gap with that may be too wide."]}, "run_times": {"this_property": ["Our DFT code, r²SCAN single point with Bader charges (24 atoms, 72 k-points): 27 s on 16 vCPUs (AMD EPYC)."]}}